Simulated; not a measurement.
{"formula": "ScNi15Ge4", "space_group": "P4/mmm", "property": "magnetic ground state among collinear orders", "method": {"name": "r²SCAN", "program": "dft", "known_error": "On metals of V to Ni other than oxides and halides in our tests, it told rightly whether a magnet has a net moment or is an antiferromagnet in 82 of 96, made strong magnets' net moments 14% too large on average, and gave moments to 13 of 22 that have no magnetic order. Its competing phases and elements may have used any of our builds. Put on one zero, their energies agreed within 0.13 meV per atom in nine of ten, but about one magnetic run in fifty ended in another state."}, "notes": ["The moments are spins alone, and a site's is that within a sphere whose radius is about 0.4 of its atom's shortest bond.", "A label such as Ni1 counts that element's sites, in the structure's order.", "Moments that are too large can reverse the polarisation's sign, as they do in iron.", "In our tests r²SCAN made most magnetic metals' net moments too large, a few by over half. A weak moment can be several times too large, and even a large one may not be real."], "caution": "Some of these results are doubtful; see the notes after them.", "structure": {"cell": {"a": 3.568, "c": 17.73}, "sites": [["Sc", "1a", 0, 0, 0], ["Ni", "1c", 0.5, 0.5, 0], ["Ni", "2e", 0, 0.5, 0.5], ["Ni", "2h", 0.5, 0.5, 0.2056], ["Ni", "2h", 0.5, 0.5, 0.4014], ["Ni", "4i", 0, 0.5, 0.1077], ["Ni", "4i", 0, 0.5, 0.3028], ["Ge", "2g", 0, 0, 0.2039], ["Ge", "2g", 0, 0, 0.4013]], "relaxed_in": "r²SCAN", "starting_structure": "a calculated one from the Alexandria database"}, "values": {"magnetic_order": "ferromagnetic", "kind_of_order_is_decided_in_this_method": false, "net_moment_μB_per_formula_unit": 1.28, "magnetisation_T": 0.066, "site_moments_μB": {"Sc": -0.04, "Ni1": 0.12, "Ni2": 0.1, "Ni3": 0.14, "Ni4": 0.1, "Ni5": 0.17, "Ni6": 0.03}, "spin_polarisation_at_fermi_level_percent": -56, "list_of_orders": [{"order": "parallel spins", "energy_meV_per_magnetic_atom": 0}, {"order": "spins opposed in all of the Ni5–Ni5 pairs at 13.91 Å", "energy_meV_per_magnetic_atom": 0.5}, {"order": "no moments", "energy_meV_per_magnetic_atom": 1.6}]}, "ground_state": {"method": "r²SCAN", "program": "dft", "energy_above_hull_meV_per_atom": 20}, "notes_on_the_results": {"notes": ["By their coarse meshes of k-points, the list's energies can be several meV off.", "The polarisation is averaged over about 0.1 eV, and is negative since it favours the minority spin.", "The magnetic order is undecided, since the lowest states are too close to rank with confidence. One of them has opposed spins and no net moment, and the values are for another. DFT often gives a metal weak moments that the real one lacks, so this one's may not be real.", "No state is clearly lower than this one, of those found from 14 collinear starts. The list's distances and energies, per magnetic atom, are from rougher runs with fewer k-points, on the structure relaxed from parallel spins. With the full k-points, and relaxed only where that promised a gain, the best other state lies 0.4 meV per magnetic atom higher. One rougher run, whose opposed spins are slight within the atomic spheres, ended 1.2 meV per magnetic atom above parallel spins, and isn't counted among the other states. The atoms that count as magnetic here are 73% of the Ni."]}}